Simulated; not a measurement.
{"formula": "Sr2ZnHfS5", "space_group": "Cmc2_1", "property": "electric field gradients and quadrupole couplings", "method": {"name": "r²SCAN", "program": "dft", "known_error": "In our tests on 74 crystals, 83 quadrupole couplings of various elements lay typically 10% from the measured ones, and within 25% four times in five, though small ones can be far off."}, "notes": ["The gradients are for atoms at rest. Vzz is the tensor's principal value of largest size. A coupling is the size of eQVzz/h, for the isotope's tabulated quadrupole moment Q (Stone, IAEA, INDC(NDS)-0833, 2021). A site's number counts its element's sites in the structure's order.", "Spin–orbit coupling is left out, which can move the gradients at and beside Hf. In our tests it moved some heavy elements' by next to nothing, and Bi's in Bi₂Se₃ by over half.", "The remaining notes are on the crystal's structure and ground state.", "The gap in r²SCAN is typically 20 to 30% too narrow, by our tests."], "caution": "Some of these results are doubtful; see the notes after them.", "structure": {"cell": {"a": 3.875, "b": 17.241, "c": 12.283}, "sites": [["Sr", "4a", 0, 0.1078, 0], ["Sr", "4a", 0, 0.1255, 0.3705], ["Zn", "4a", 0, 0.4447, 0.237], ["Hf", "4a", 0, 0.2109, 0.6643], ["S", "4a", 0, 0.0612, 0.6338], ["S", "4a", 0, 0.2845, 0.0247], ["S", "4a", 0, 0.3037, 0.3048], ["S", "4a", 0, 0.3539, 0.6794], ["S", "4a", 0, 0.4999, 0.4023]], "relaxed_in": "r²SCAN", "starting_structure": "a calculated one from the Alexandria database"}, "values": {"sites": {"Sr1": {"Vzz_1e21_V_per_m2": -6.01, "asymmetry": 0.96, "isotope": "87Sr", "quadrupole_coupling_size_MHz": 44.3, "highest_NQR_line_MHz": 6.81}, "Sr2": {"Vzz_1e21_V_per_m2": 2.9, "asymmetry": 0.21, "isotope": "87Sr", "quadrupole_coupling_size_MHz": 21.4, "highest_NQR_line_MHz": 3.56}, "Zn": {"Vzz_1e21_V_per_m2": 8.7, "asymmetry": 0.4, "Vzz_axis": "at 85° to its shortest bond (to S)", "isotope": "67Zn", "quadrupole_coupling_size_MHz": 25.7, "highest_NQR_line_MHz": 7.48}, "Hf": {"Vzz_1e21_V_per_m2": -14.5, "asymmetry": 0.5, "isotope": "177Hf", "quadrupole_coupling_size_MHz": 1183, "highest_NQR_line_MHz": 247}, "S1": {"Vzz_1e21_V_per_m2": 4.38, "asymmetry": 0.32, "isotope": "33S", "quadrupole_coupling_size_MHz": 7.35, "highest_NQR_line_MHz": 3.74}, "S2": {"Vzz_1e21_V_per_m2": -4.1, "asymmetry": 0.82, "isotope": "33S", "quadrupole_coupling_size_MHz": 6.88, "highest_NQR_line_MHz": 3.8}, "S3": {"Vzz_1e21_V_per_m2": 1.82, "asymmetry": 0.91, "isotope": "33S", "quadrupole_coupling_size_MHz": 3.06, "highest_NQR_line_MHz": 1.73}, "S4": {"Vzz_1e21_V_per_m2": 1.67, "asymmetry": 0.76, "isotope": "33S", "quadrupole_coupling_size_MHz": 2.79, "highest_NQR_line_MHz": 1.52}, "S5": {"Vzz_1e21_V_per_m2": 6.68, "asymmetry": 0.36, "isotope": "33S", "quadrupole_coupling_size_MHz": 11.2, "highest_NQR_line_MHz": 5.72}}}, "ground_state": {"method": "r²SCAN", "program": "dft", "energy_above_hull_meV_per_atom": 24, "magnetic_order": "none"}, "notes_on_the_results": {"notes": ["Where the asymmetry is near 1, Vzz's sign and axis say little."]}, "run_times": {"this_property": ["r²SCAN single point with electric field gradients (18 atoms, 120 k-points): 45 s on 4 vCPUs (AMD EPYC)."]}}